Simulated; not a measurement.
{"formula": "Ni3Si", "space_group": "Pm-3m", "property": "magnetic order and moments", "units": {"net spin moment": "μB per formula unit"}, "notes": ["A ground state's magnetic order is among collinear orders.", "A ground state's net spin moment is of the spins alone.", "A hybrid's magnetic order is among a few collinear orders from r²SCAN's search.", "The starting structure is a calculated one from the Materials Project, with 4 atoms in the primitive cell.", "Each ground state has the lowest of a few collinear magnetic orders, which needn't be the real crystal's.", "A method without structure_from relaxed the crystal itself. Its time sums all of its runs on this crystal, with any search of magnetic orders. A method with structure_from starts from that ground state, whose runs its time leaves out, and so does one with relaxed_again_from, which then relaxes the crystal by its own method. Runs on elements and free atoms, which many crystals share, are mostly left out too. Machines differ, so like runs' times can differ severalfold. K-points are counted before symmetry."], "calculated": {"the local density approximation": [{"method": "LDA", "program": "our DFT code", "values": {"magnetic order": "none", "net spin moment": 0.0}, "vCPU_hours": 0.033, "longest_run": "Our DFT code, LDA relaxation (4 atoms, 5,324 k-points, 3 steps): 10 s on 4 vCPUs (AMD EPYC)"}], "GGAs": [{"method": "AM05", "program": "VASP 6.6.1", "values": {"magnetic order": "none", "net spin moment": 0.0}}, {"method": "BLYP", "program": "our DFT code", "values": {"magnetic order": "none", "net spin moment": 0.0}, "vCPU_hours": 0.043, "longest_run": "Our DFT code, BLYP relaxation (4 atoms, 4,394 k-points, 4 steps): 19 s on 4 vCPUs (Intel Xeon)"}, {"method": "PBE", "program": "our DFT code", "values": {"magnetic order": "none", "net spin moment": 0.0}, "vCPU_hours": 0.04, "longest_run": "Our DFT code, PBE relaxation (4 atoms, 5,324 k-points, 3 steps): 16 s on 4 vCPUs (Intel Xeon)"}, {"method": "PBEsol", "program": "our DFT code", "values": {"magnetic order": "none", "net spin moment": 0.0}, "vCPU_hours": 0.033, "longest_run": "Our DFT code, PBEsol relaxation (4 atoms, 5,324 k-points, 3 steps): 10 s on 4 vCPUs (AMD EPYC)"}, {"method": "revPBE", "program": "our DFT code", "values": {"magnetic order": "none", "net spin moment": 0.0}, "vCPU_hours": 0.033, "longest_run": "Our DFT code, revPBE relaxation (4 atoms, 4,394 k-points, 4 steps): 12 s on 4 vCPUs (AMD EPYC)"}, {"method": "RPBE", "program": "our DFT code", "values": {"magnetic order": "none", "net spin moment": 0.0}, "vCPU_hours": 0.034, "longest_run": "Our DFT code, RPBE relaxation (4 atoms, 864 k-points, 7 steps): 9 s on 4 vCPUs (Intel Xeon)"}], "GGAs with dispersion forces": [{"method": "BEEF-vdW", "program": "VASP 6.6.1", "values": {"magnetic order": "none", "net spin moment": 0.0}}, {"method": "optB86b-vdW", "program": "VASP 6.6.1", "values": {"magnetic order": "none", "net spin moment": 0.0}}, {"method": "optB88-vdW", "program": "VASP 6.6.1", "values": {"magnetic order": "none", "net spin moment": 0.0}}, {"method": "PBE+D3", "program": "our DFT code", "values": {"magnetic order": "none", "net spin moment": 0.0}, "vCPU_hours": 0.039, "longest_run": "Our DFT code, PBE+D3 relaxation (4 atoms, 5,324 k-points, 4 steps): 13 s on 4 vCPUs (AMD EPYC)"}, {"method": "rev-vdW-DF2", "program": "VASP 6.6.1", "values": {"magnetic order": "none", "net spin moment": 0.0}}, {"method": "revPBE+D3", "program": "our DFT code", "values": {"magnetic order": "none", "net spin moment": 0.0}, "vCPU_hours": 0.042, "longest_run": "Our DFT code, revPBE+D3 relaxation (4 atoms, 5,324 k-points, 4 steps): 18 s on 4 vCPUs (Intel Xeon)"}, {"method": "rVV10", "program": "VASP 6.6.1", "values": {"magnetic order": "none", "net spin moment": 0.0}}, {"method": "vdW-DF-cx", "program": "VASP 6.6.1", "values": {"magnetic order": "none", "net spin moment": 0.0}}, {"method": "vdW-DF2", "program": "VASP 6.6.1", "values": {"magnetic order": "none", "net spin moment": 0.0}}, {"method": "vdW-DF3-opt2", "program": "VASP 6.6.1", "values": {"magnetic order": "none", "net spin moment": 0.0}}], "meta-GGAs": [{"method": "MS2", "program": "VASP 6.6.1", "qualified_as": {"magnetic order": "undecided"}, "notes": ["In our tests on magnetic metals, MS2's runs in VASP on one structure settled in states up to 0.17 eV per atom apart."], "values": {"magnetic order": "ferromagnetic", "net spin moment": 0.26}}, {"method": "OFR2", "program": "VASP 6.6.1", "values": {"magnetic order": "none", "net spin moment": 0.0}}, {"method": "revTPSS", "program": "VASP 6.6.1", "values": {"magnetic order": "none", "net spin moment": 0.0}}, {"method": "r²SCAN", "program": "our DFT code", "values": {"magnetic order": "none", "net spin moment": 0.0}, "vCPU_hours": 0.076, "longest_run": "Our DFT code, r²SCAN relaxation (4 atoms, 864 k-points, spin-polarised, 5 steps): 26 s on 4 vCPUs (AMD EPYC)"}, {"method": "r²SCAN", "program": "VASP 6.6.1", "values": {"magnetic order": "none", "net spin moment": 0.0}}, {"method": "r²SCAN+D3", "program": "our DFT code", "values": {"magnetic order": "none", "net spin moment": 0.0}, "vCPU_hours": 0.1, "longest_run": "Our DFT code, r²SCAN+D3 relaxation (4 atoms, 864 k-points, spin-polarised, 7 steps): 37 s on 4 vCPUs (AMD EPYC)"}, {"method": "r²SCAN+D4", "program": "our DFT code", "values": {"magnetic order": "none", "net spin moment": 0.0}, "vCPU_hours": 0.083, "longest_run": "Our DFT code, r²SCAN+D4 relaxation (4 atoms, 864 k-points, spin-polarised, 5 steps): 28 s on 4 vCPUs (AMD EPYC)"}, {"method": "r²SCAN+rVV10", "program": "our DFT code", "values": {"magnetic order": "none", "net spin moment": 0.0}, "vCPU_hours": 0.12, "longest_run": "Our DFT code, r²SCAN+rVV10 relaxation (4 atoms, 864 k-points, spin-polarised, 5 steps): 33 s on 4 vCPUs (AMD EPYC)"}], "hybrid functionals": [{"method": "B3LYP", "program": "our DFT code", "values": {"magnetic order": "none", "net spin moment": 0.0}, "vCPU_hours": 1.0, "longest_run": "Our DFT code, B3LYP single point (4 atoms, 500 k-points, spin-polarised): 81 s on 16 vCPUs (AMD EPYC)"}, {"method": "HSE06", "program": "our DFT code", "qualified_as": {"magnetic order": "with moments that are too faint to trust"}, "values": {"magnetic order": "ferromagnetic", "net spin moment": 0.23}, "vCPU_hours": 1.7, "longest_run": "Our DFT code, HSE06 relaxation (4 atoms, 500 k-points, spin-polarised, 4 steps): 2.2 min on 16 vCPUs (Intel Xeon)"}, {"method": "HSE06+D3", "program": "our DFT code", "qualified_as": {"magnetic order": "with moments that are too faint to trust"}, "values": {"magnetic order": "ferromagnetic", "net spin moment": 0.18}, "vCPU_hours": 2.6, "longest_run": "Our DFT code, HSE06+D3 relaxation (4 atoms, 9×9×9 k-mesh, spin-polarised, 5 steps): 4.3 min on 16 vCPUs (AMD EPYC)"}, {"method": "HSEsol", "program": "our DFT code", "qualified_as": {"magnetic order": "with moments that are too faint to trust"}, "values": {"magnetic order": "ferromagnetic", "net spin moment": 0.13}, "vCPU_hours": 1.7, "longest_run": "Our DFT code, HSEsol relaxation (4 atoms, 500 k-points, spin-polarised, 5 steps): 1.8 min on 16 vCPUs (AMD EPYC)"}, {"method": "PBE0", "program": "our DFT code", "values": {"magnetic order": "none", "net spin moment": 0.0}, "vCPU_hours": 0.82, "longest_run": "Our DFT code, PBE0 relaxation (4 atoms, 500 k-points, 4 steps): 61 s on 16 vCPUs (Intel Xeon)"}, {"method": "r²SCAN0", "program": "our DFT code", "qualified_as": {"magnetic order": "with moments that are too faint to trust"}, "values": {"magnetic order": "ferromagnetic", "net spin moment": 0.12}, "vCPU_hours": 2.1, "longest_run": "Our DFT code, r²SCAN0 relaxation (4 atoms, 500 k-points, 5 steps): 2.4 min on 16 vCPUs (Intel Xeon)"}, {"method": "r²SCANh", "program": "our DFT code", "qualified_as": {"magnetic order": "with moments that are too faint to trust"}, "values": {"magnetic order": "ferromagnetic", "net spin moment": 0.12}, "vCPU_hours": 1.4, "longest_run": "Our DFT code, r²SCANh relaxation (4 atoms, 500 k-points, spin-polarised, 4 steps): 1.9 min on 16 vCPUs (AMD EPYC)"}]}, "without_a_value": [{"methods": ["LAK in VASP"], "why": "It gave no result. The electrons settled in another state when the bands were calculated."}, {"methods": ["PBE+U in our DFT code"], "why": "Our set-up doesn't run it: PBE+U's Hubbard U and elements' energies were fitted to oxides, and don't hold in an alloy."}, {"methods": ["SCAN in VASP"], "why": "Our set-up doesn't run it."}]}